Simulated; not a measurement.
{"formula": "Cr2SiO4", "space_group": "Fddd", "property": "quasiparticle band gap", "method": {"name": "G₀W₀ from r²SCAN, without phonons or spin–orbit coupling, but for the values that name the coupling", "program": "VASP 6.6.1", "known_error": "In our tests on 16 magnetic insulators of 3d metals, G₀W₀ from r²SCAN missed the measured gap, mostly an optical one, by 0.35 eV on average and by 1.1 at worst, and was usually too narrow."}, "notes": ["The d orbitals of Cr are filled as in the ground state, but neither r²SCAN nor G₀W₀ has a U.", "Excitations within a partly filled d shell can absorb light far below this gap.", "VASP gives the quasiparticle levels, in the ground state's magnetic order, and our own scripts extrapolate them in k-points and basis and interpolate them between k-points.", "Coordinates of k are in the reciprocal axes of the conventional cell.", "The remaining notes are on the crystal's structure and ground state.", "r²SCAN+U can choose the wrong magnetic order, or give one to a crystal that really has none."], "caution": "Some of these results are doubtful; see the notes after them.", "structure": {"origin_choice": 2, "cell": {"a": 5.686, "b": 9.687, "c": 11.179}, "sites": [["Cr", "16f", 0.125, 0.4827, 0.125], ["Si", "8a", 0.125, 0.125, 0.125], ["O", "32h", 0.0434, 0.2706, 0.4509]], "relaxed_in": "r²SCAN+U (U = 1 eV on Cr)", "starting_structure": "a measured one from the Crystallography Open Database"}, "values": {"band_gap_eV": 4.01, "gap_type": "indirect, but nearly direct", "valence_top_at": "near k = (0.6, 0, 0)", "conduction_bottom_at": "Γ", "least_direct_gap_eV": 4.04, "least_direct_gap_at": "Γ", "numerical_error_eV": 0.11, "band_gap_with_spin_orbit_eV": 3.98, "band_gap_in_r²SCAN_eV": 2.26, "quasiparticle_weight_at_valence_top": 0.71, "quasiparticle_weight_at_conduction_bottom": 0.73}, "ground_state": {"method": "r²SCAN+U", "program": "our DFT code", "energy_above_hull_meV_per_atom": 90, "band_gap_eV": 2.7, "magnetic_order": "antiferromagnetic"}, "notes_on_the_results": {"notes": ["Other k-points, in another valley or along a flat band, lie so near an edge in energy that whether the gap is direct is too close to tell.", "By their charge within the atoms' spheres, at the nearest k-points that were calculated, the states at the top are 68% Cr d and 13% O p, and those at the bottom 55% Cr d. In these runs r²SCAN's own gap is 2.26 eV. The electrons' permittivity ε∞, in the RPA on r²SCAN's orbitals, is 4.0 on the finest mesh. The quasiparticles' weights Z are 0.71 at the top and 0.73 at the bottom.", "Convergence: meshes of 4 and 8 k-points, with the screening and the empty bands cut off at 100 eV, put the two edge states 3.90 eV apart. Extrapolating the mesh changes that by +0.01 eV, and extrapolating the basis by +0.10 eV. These steps are numerical, and only their sum is G₀W₀'s gap. The basis's effect was found on a coarse mesh, with cutoffs of up to 360 eV, and carried to these states by a fit on their orbitals. The gap's numerical error is about ±0.11 eV, mostly from the basis.", "With spin–orbit coupling and the spins along c, the gap is 3.98 eV. The shifts are those of like states in self-consistent r²SCAN+U, at the edges' k-points and others near them in energy. That run has a U of 4 eV, starts from the collinear filling of the d orbitals, and tries no other.", "The remaining notes are on the crystal's structure and ground state.", "The lowest calculated mixture of competing phases rests on the fitted energy of Cr, with which that metal's compounds are usually off by 0.1 eV for each of its atoms, and seldom by over 0.3. Alloys and other metal-rich compounds of Cr are left out in r²SCAN+U, and one of them might lower the mixture."]}, "run_times": {"this_property": ["Our DFT code, r²SCAN+U single point with band energies (14 atoms, 240 k-points, bands at 1 k-point, spin-polarised): 11 s on 16 vCPUs (AMD EPYC)."]}}